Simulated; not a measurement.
{"formula": "Li3Pu2Cl8", "space_group": "P-1", "property": "relaxed structure and formation energy", "method": {"name": "r²SCAN", "program": "dft", "known_error": "On compounds of Pa to Cm in our tests, with or without rVV10, it missed over 50 measured formation enthalpies by 0.07 to 0.08 eV per atom and 147 volumes by 2.2% on average."}, "notes": ["A learned potential took the relaxation's first steps, and DFT finished it. No distortion of lower symmetry was looked for, except any that an order of spins or orbitals brings, so the crystal may be unstable against one.", "The values with spin–orbit coupling rest on a further run, with no atom moved and the spins started along c. All the others leave it out. With Pa to Cm we haven't tested the coupling's effect on the formation energy against measurement, and it can differ much between functionals and between programs.", "The hull is built from a list of measured and predicted phases of these elements, in the same method. Most of those were relaxed by a learned potential and then loosely by DFT, which in a few left the potential's cell as it was.", "In our tests the cohesive energies of Th to Cm missed by up to 1 eV per atom.", "The density takes Pu's mass number as 244.", "A label such as Li1 counts that element's sites, in the structure's order.", "The formation energy is relative to bcc Li, distorted δ-Pu (not its usual form, antiferromagnetic in r²SCAN, unlike the real metal) and Cl₂ molecules.", "Our list of phases has no other structure of this formula, so none was compared.", "A partly filled 5f shell has several states in r²SCAN, and a calculation can end in one that is up to 0.1 eV per atom above the lowest, with another gap and another ranking of the magnetic orders. An order of the 5f electrons can distort a crystal far more here than it really does: in our tests it strained a cubic one by 3.5%. In our tests, r²SCAN put plutonium's dihalides, Pu₂Cl₅ and Pu₂Br₅ 50 to 150 meV per atom below mixtures of the metal and the trihalide. That is doubtful, since a study of the phase diagram of Pu and PuCl₃ found no lower chloride (Los Alamos report LADC-5728).", "The moments on plutonium are the spins alone, without the orbital moment, which opposes the spin and is usually as large or larger. The real moments on plutonium, and their order, may be quite different, or they may vanish. With five 5f electrons plutonium's real moment is about 1 μB at most, and with six it is zero, so a larger spin here doesn't mean a larger real moment.", "Plutonium has no stable isotope, so this crystal is radioactive.", "With spin–orbit coupling a gap in r²SCAN is usually too narrow, so it needn't be nearer the real one than the gap without.", "r²SCAN can choose the wrong magnetic order, or give one to a crystal that really has none."], "caution": "Some of these results are doubtful; see the notes after them.", "structure": {"cell": {"a": 6.458, "b": 7.412, "c": 7.724, "alpha": 116.24, "beta": 106.65, "gamma": 90.8}, "sites": [["Li", "1a", 0, 0, 0], ["Li", "2i", 0.4968, 0.2564, 0.9911], ["Pu", "2i", 0.1866, 0.7361, 0.4806], ["Cl", "2i", 0.0859, 0.6462, 0.7718], ["Cl", "2i", 0.0913, 0.1142, 0.7625], ["Cl", "2i", 0.4098, 0.0912, 0.211], ["Cl", "2i", 0.4364, 0.5962, 0.229]], "relaxed_in": "r²SCAN", "before_relaxation": {"source": "a calculated one from the Alexandria database", "space_group": "C2/m", "cell": {"a": 13.91, "b": 7.505, "c": 6.484, "beta": 109.17}, "sites": [["Li", "2a", 0, 0, 0], ["Li", "4h", 0, 0.2592, 0.5], ["Pu", "4i", 0.2608, 0, 0.8174], ["Cl", "4i", 0.1062, 0, 0.4148], ["Cl", "4i", 0.3874, 0, 0.5721], ["Cl", "8j", 0.1182, 0.2346, 0.9129]]}}, "values": {"formation_energy_eV_per_atom": -2.226, "energy_above_hull_meV_per_atom": 58, "cohesive_energy_eV_per_atom": 3.89, "band_gap_eV": 0.16, "gap_is_direct": true, "least_direct_gap_eV": 0.16, "density_g_per_cm3": 4.2, "volume_Å3_per_atom": 24.11, "magnetic_order": "ferromagnetic", "kind_of_order_is_decided_in_this_method": false, "net_moment_μB_per_formula_unit": 11.0, "formation_energy_with_spin_orbit_eV_per_atom": -2.187, "band_gap_with_spin_orbit_eV": 0.0, "dimensions_of_bonding": 3, "is_polar": false, "nearest_neighbours_Å": {"Li–Cl": 2.49, "Pu–Cl": 2.74}, "neighbours": {"Li1 and Li2": "6 Cl at 2.49 to 2.66 Å [LiCl₆ octahedron, angles 84 to 97°]", "Pu": "6 Cl at 2.74 to 2.90 Å [PuCl₆ trigonal prism]", "Cl1 and Cl2": "2 Li at 2.53 to 2.66 Å and 2 Pu at 2.82 to 2.90 Å", "Cl3": "3 Li (1 at 2.54, 1 at 2.57 and 1 at 2.66 Å) and 1 Pu at 2.79 Å", "Cl4": "2 Li at 2.49 and 2.51 Å and 1 Pu at 2.74 Å"}, "shortest_distances_of_other_pairs_Å": {"Li–Li": 3.55, "Li–Pu": 3.98}, "lowest_mixture_of_other_formulas": [{"formula": "Pu2Cl5", "space_group": "C2/c", "share_of_atoms": 0.538, "formation_energy_eV_per_atom": -2.467, "structure_is_from": "OQMD"}, {"formula": "LiCl", "space_group": "Fm-3m", "share_of_atoms": 0.462, "formation_energy_eV_per_atom": -2.071, "structure_is_from": "the Materials Project"}], "energy_above_that_mixture_meV_per_atom": 58}, "notes_on_the_results": {"notes": ["The crystal's relaxation began in space group C2/m with 13 atoms in the primitive cell, and didn't keep that symmetry.", "Through its 6 Cl, Li1 shares edges with 4 Li and 2 Pu, and corners with 6 Pu. Through its 6 Cl, Li2 shares edges with 4 Li and 2 Pu, and corners with 4 Pu. Through its 6 Cl, Pu shares edges with 3 Li and 2 Pu, and corners with 7 Li.", "The magnetic order is undecided, since the lowest states are too close to rank with confidence.", "The band gap is direct, at the zone-boundary point k = (0.5, 0.5, −0.5). Both edges of the gap belong to the majority spin. The valence bands are as high at the zone-boundary point k = (0.5, 0, 0), to within 0.01 eV. r²SCAN puts the filled 5f levels of plutonium too high and the empty ones too low, so the real gap may be much wider than r²SCAN's, as it was by 1.5 to 2 eV in our tests of three dioxides. Here k is in the reciprocal axes of the conventional cell.", "With spin–orbit coupling any gap is at most 0.02 eV."]}, "run_times": {"relaxation_and_ground_state": ["The learned potential PET-OMat, first guess at the structure, which DFT may not use (13 atoms): 8 s on 4 vCPUs (AMD EPYC).", "r²SCAN single point, 2 runs (13 atoms, spin-polarised): 49 s (32 k-points) and 59 s (64 k-points, light settings) on 4 vCPUs (Intel Xeon).", "r²SCAN single point, 19 runs (spin-polarised): from 15 s (13 atoms, 72 k-points, light settings) to 7.8 min (26 atoms, 192 k-points) on 16 vCPUs (Intel Xeon), summing to 32 min.", "r²SCAN single point (26 atoms, 192 k-points, spin-polarised): 33 min on 32 vCPUs (Intel Xeon).", "r²SCAN relaxation, 2 runs (spin-polarised): 4.3 min (13 atoms, 135 k-points, 6 steps) and 10 min (26 atoms, 32 k-points, 12 steps) on 16 vCPUs (Intel Xeon).", "r²SCAN single point with band energies, 3 runs (13 atoms, spin-polarised): from 79 s (48 k-points, bands at 20 k-points) to 7.1 min (150 k-points, bands at 38 k-points) on 16 vCPUs (Intel Xeon), summing to 12 min.", "r²SCAN+SOC single point with band energies (13 atoms, 48 k-points, bands at 20 k-points): 12 min on 16 vCPUs (Intel Xeon).", "Together these used 36 vCPU-hours."]}}